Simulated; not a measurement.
{"formula": "Ba2CoNpO6", "space_group": "Fm-3m", "property": "Mössbauer parameters", "of": {"nucleus": "237Np"}, "method": {"name": "r²SCAN", "program": "dft", "known_error": "In our tests its isomer shifts missed 6 measured ones by 6 mm/s on average, of a range of 92."}, "notes": ["The parameters are for atoms at rest. They are calculated with harder PAW data than usual. Velocities are for the γ ray of 59.54 keV. They are calculated without the U, on the structure and in the magnetic order that r²SCAN+U gave. The coupling is eQVzz, for the ground level's tabulated quadrupole moment Q of +3886 mb (Stone, IAEA, INDC(NDS)-0833, 2021).", "The isomer shift is against NpAl₂, from the density at the nucleus by a straight line that is fitted to the measured shifts of 6 sites. So few sites, of which only one is in a metal, make the known error itself unsure. The one of Np(VI) was missed by 16 mm/s when it was left out of the fit. We haven't compared this nucleus's calculated couplings with measured ones.", "Spin–orbit coupling is left out, which can move the gradients at and beside Np. In our tests it moved some heavy elements' by next to nothing, and Bi's in Bi₂Se₃ by over half.", "The gradients are those of the magnetic state, whose order, uneven filling of the orbitals or slight distortion can give a site a gradient or an asymmetry that the structure's symmetry forbids.", "The line was fitted to shifts from −57 to +35 mm/s, so one outside that range may be further off.", "The remaining notes are on the crystal's structure and ground state.", "The ground state's moments on neptunium are the spins alone, without the orbital moments that spin–orbit coupling brings. The real moments on neptunium, and their order, may be quite different, or they may vanish.", "In our tests on oxides, the gap in r²SCAN with a U missed measured ones by 0.5 eV on average, and was about as often too wide as too narrow.", "With spin–orbit coupling a gap in r²SCAN+U is usually too narrow, so it needn't be nearer the real one than the gap without.", "r²SCAN+U can choose the wrong magnetic order, or give one to a crystal that really has none."], "caution": "The crystal's structure or ground state is in some doubt; see the notes after the results.", "structure": {"cell": {"a": 8.348}, "sites": [["Ba", "8c", 0.25, 0.25, 0.25], ["Co", "4a", 0, 0, 0], ["Np", "4b", 0.5, 0.5, 0.5], ["O", "24e", 0.2521, 0, 0]], "relaxed_in": "r²SCAN+U (U = 2.3 eV on Co and 1 eV on Np)", "starting_structure": "a calculated one from the Alexandria database"}, "values": {"sites": {"Np": {"isomer_shift_mm_per_s": -59, "quadrupole_coupling_mm_per_s": null}}}, "ground_state": {"method": "r²SCAN+U", "program": "dft", "energy_above_hull_meV_per_atom": 0, "magnetic_order": "ferromagnetic"}, "notes_on_the_results": {"notes": ["At Np the calculation gives a quadrupole coupling eQVzz of −2.18 mm/s, from Vzz = −1.12 along ⟨111⟩ and η = 0, with Vzz in 10²¹ V/m².", "No quadrupole coupling is given as a value, since the f shell may be partly filled, and this calculation can't be relied on for which of its orbitals are filled.", "No hyperfine field is given, since at Np it usually comes mostly from the 5f electrons' orbital moment, which needs spin–orbit coupling.", "The structure's symmetry would allow no gradient at Np, but the ordered orbitals break that symmetry.", "The remaining notes are on the crystal's structure and ground state.", "The electrons with a U may settle in several states, and this is the lowest that a search found in this cell."]}, "run_times": {"this_property": ["r²SCAN single point, 2 runs (10 atoms, spin-polarised): 20 s (4×4×4 k-mesh) and 51 s (320 k-points) on 4 vCPUs (Intel Xeon).", "r²SCAN single point with electric field gradients (10 atoms, 320 k-points, spin-polarised, 800 eV cutoff): 69 s on 4 vCPUs (Intel Xeon).", "Together these used 9.3 vCPU-minutes."]}}